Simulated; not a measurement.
{"formula": "SrCaVF6", "space_group": "P-31c", "property": "lattice thermal conductivity", "of": {"temperature_K": 300}, "method": {"name": "the phonons' Boltzmann equation with three-phonon, four-phonon and isotope scattering but none by spins, and wave-like tunnelling between branches, on forces from r²SCAN+U", "program": "The DFT code, phono3py 4.13 and FourPhonon 1.3, with our own scripts for the force constants", "known_error": "In our test of r²SCAN near 300 K on 44 crystals that are bonded in three dimensions, it lay typically 13% above single crystals' measured values and 50% above polycrystals', and one in ten was off by a factor of 2. None of those was a metal or a magnet, or held hydrogen."}, "notes": ["The crystal is taken as perfectly ordered, and any mixing of its elements on one kind of site, as in a solid solution, would usually lower the conductivity, and greatly if their masses differ widely.", "The conductivity is a mean over directions, for the perfect lattice as it is at 0 K, whether or not that survives to this temperature.", "The force constants were fitted to the forces in 78 randomly displaced supercells, with Born charges found by perturbation theory with PBEsol+U, on the crystal as relaxed in that, with a U of 2.4 eV on V.", "The forces are those of the ferromagnetic state that was calculated, at 0 K. Heat that the spins carry is left out, and so is their scattering of phonons. That scattering would lower the lattice's part, above all where the spins are disordered. In our test at 300 K, MnF₂, MnO and MnTe, and NiO and Fe₂O₃ with a U, came out at 0.7 to 1.4 times their measured conductivities, but Cr₂O₃ at 3.4 times.", "The strongest bonds set the cubic forces' share, which says little of a loosely held atom.", "The carriers' medians are weighted by the heat that each mode carries, and that of the free path needn't be the product of the other two. These medians follow whichever modes still carry the heat, so more scattering can raise them.", "Branches are counted from the lowest at each wavevector.", "The phonons' mesh has 405 wavevectors, and a listed mode's share of the heat is that of all its equivalent wavevectors together. The modes nearest Γ also stand for the longer waves that the mesh misses, so their shares, and those of the lowest frequencies, depend on the mesh.", "Tunnelling between branches is in the conductivity, and is left out of the shares of the heat and of the medians.", "The heat capacity and the diffusivity too are the vibrations' alone.", "Wavevectors q are in the reciprocal axes of the conventional cell.", "The remaining notes are on the crystal's structure and ground state.", "In our tests on five chlorides and bromides, the gap in r²SCAN with a U was up to 1.5 eV too narrow. We have tested no fluoride, whose gap may be several eV too narrow.", "r²SCAN+U can choose the wrong magnetic order, or give one to a crystal that really has none."], "caution": "Some of these results are doubtful; see the notes after them.", "values": {"conductivity_W_per_m_K": 2.8, "conductivity_by_axis_W_per_m_K": {"a": 2.8, "b": 2.8, "c": 2.8}, "isotopically_pure_conductivity_W_per_m_K": 2.8, "conductivity_in_100_nm_grains_W_per_m_K": 2.2, "frequency_below_which_heat_is_carried_in_100_nm_grains_cm-1": {"50%": 52, "90%": 150}, "percent_of_heat_by_the_lowest_three_branches_in_100_nm_grains": 60, "lattice_thermal_diffusivity_mm2_per_s": 1.2, "isochoric_heat_capacity_MJ_per_m3_K": 2.29, "heat_carriers": {"median_free_path_nm": 19, "median_speed_km_per_s": 2.5, "median_lifetime_ps": 6.7, "percent_of_heat_capacity_that_carries_half_the_heat": 0.81}, "frequency_below_which_heat_is_carried_cm-1": {"50%": 45, "90%": 134}, "percent_of_heat_by_frequency_cm-1": {"0 to 25": 18, "25 to 50": 37, "50 to 75": 20, "75 to 100": 8, "100 to 125": 7, "125 to 150": 3, "150 to 175": 1, "175 to 200": 1, "200 to 225": 1, "over 225": 4}, "percent_of_heat_by_branch": {"1": 27, "2": 21, "3": 20, "4": 5, "5": 3, "6": 2, "7 to 54": 21}, "modes_that_carry_the_most_heat": [{"branch": 3, "at": "q = (1/9, 0, 0)", "equivalent_wavevectors": 6, "frequency_cm-1": 40, "speed_km_per_s": 5.2, "lifetime_ps": 13, "percent_of_heat": 6.1}, {"branch": 1, "at": "q = (1/9, 0, 1/5)", "equivalent_wavevectors": 12, "frequency_cm-1": 19, "speed_km_per_s": 2.5, "lifetime_ps": 35, "percent_of_heat": 6.0}, {"branch": 2, "at": "q = (1/9, 0, 1/5)", "equivalent_wavevectors": 12, "frequency_cm-1": 28, "speed_km_per_s": 3.0, "lifetime_ps": 21, "percent_of_heat": 5.5}, {"branch": 1, "at": "q = (1/9, 0, 0)", "equivalent_wavevectors": 6, "frequency_cm-1": 18, "speed_km_per_s": 2.3, "lifetime_ps": 47, "percent_of_heat": 4.2}, {"branch": 3, "at": "q = (1/9, 0, 1/5)", "equivalent_wavevectors": 12, "frequency_cm-1": 52, "speed_km_per_s": 4.3, "lifetime_ps": 7.2, "percent_of_heat": 3.9}, {"branch": 2, "at": "q = (1/9, 0, 0)", "equivalent_wavevectors": 6, "frequency_cm-1": 24, "speed_km_per_s": 3.0, "lifetime_ps": 24, "percent_of_heat": 3.8}, {"branch": 1, "at": "q = (1/9, 0, 2/5)", "equivalent_wavevectors": 12, "frequency_cm-1": 30, "speed_km_per_s": 2.8, "lifetime_ps": 12, "percent_of_heat": 2.0}, {"branch": 2, "at": "q = (1/9, 0, 2/5)", "equivalent_wavevectors": 12, "frequency_cm-1": 45, "speed_km_per_s": 3.2, "lifetime_ps": 8.3, "percent_of_heat": 1.9}], "heat_capacity_weighted_anharmonic_linewidth_percent_of_frequency": 3.2, "cubic_forces_at_classical_thermal_displacements_percent_of_harmonic": 23, "four_phonon_percent_of_heat_carrying_phonons_scattering": 11, "tunnelling_percent_of_conductivity": 16}, "structure": {"cell": {"a": 5.668, "c": 10.229}, "sites": [["Sr", "2b", 0, 0, 0], ["Ca", "2c", "1/3", "2/3", 0.25], ["V", "2d", "2/3", "1/3", 0.25], ["F", "12i", 0.0212, 0.3603, 0.6385]], "relaxed_in": "r²SCAN+U (U = 1 eV on V)", "starting_structure": "a calculated one from the Alexandria database"}, "ground_state": {"method": "r²SCAN+U", "program": "dft", "energy_above_hull_meV_per_atom": 74, "magnetic_order": "ferromagnetic", "kind_of_order_is_decided_in_this_method": false}, "notes_on_the_results": {"notes": ["The conductivity would be 11% higher without four-phonon scattering, and 1% lower in the relaxation-time approximation.", "Our own correction for the longest sound waves, which phono3py's mesh samples poorly, gives 12% of the conductivity.", "The grains' walls are taken to scatter every phonon. The conductivity in grains includes 0.44 W/(m K) of tunnelling, which was calculated again with the walls' scattering added to the modes' widths.", "Tunnelling isn't calculated again for the mean values without four-phonon scattering and with one isotope of each element, but is held at 0.44 W/(m K).", "By the fitted force constants, the lowest optical mode at Γ is 66 cm⁻¹, with 66% of its kinetic energy on F and 24% on Sr; and the lowest mode of the waves that double the cell, at M, is 20 cm⁻¹, with 48% of its kinetic energy on Sr, 26% on F and 22% on Ca. Under 40 cm⁻¹ the fit can be off by tens of cm⁻¹, and can hide a weak instability. A mode can be low because its atoms are heavy, so these shares needn't show which atom is held most loosely.", "A separate calculation of its harmonic spectrum, by frozen waves, found no imaginary mode at its own wavevectors.", "The remaining notes are on the crystal's structure and ground state.", "The magnetic order is undecided, since the lowest states are too close to rank with confidence.", "The gap depends on the order: in r²SCAN+U and on the same k-points, another state, with opposed spins and no net moment, has a gap that is 0.11 eV wider."]}, "run_times": {"this_property": ["Drawing of randomly displaced supercells: 1 s on 4 vCPUs (AMD EPYC).", "r²SCAN+U single point, 82 runs (spin-polarised): from 9 s (54 atoms, 3 k-points) to 57 s (90 atoms, 6 k-points) on 16 vCPUs (AMD EPYC), summing to 31 min.", "PBEsol+U single point, 2 runs (18 atoms, spin-polarised): 12 s (48 k-points) and 27 s (196 k-points) on 4 vCPUs (AMD EPYC).", "PBEsol+U relaxation (18 atoms, 48 k-points, spin-polarised, 5 steps): 13 s on 16 vCPUs (AMD EPYC).", "PBEsol+U single point with band energies, 2 runs (18 atoms, 196 k-points, spin-polarised): 15 s (bands at 9 k-points) and 16 s (bands at 37 k-points) on 16 vCPUs (AMD EPYC).", "PBEsol+U DFPT permittivity and Born charges with their ground state (18 atoms, 75 k-points, further k-points of its own for the field's response, spin-polarised): 27 s on 16 vCPUs (AMD EPYC).", "phono3py and FourPhonon, phonon Boltzmann transport with three-phonon scattering and randomly sampled four-phonon processes, after a fit of force constants to given forces (18 atoms, 405 three-phonon q-points): 3.4 min on 16 vCPUs (Intel Xeon).", "Together these used 9.4 vCPU-hours."]}}